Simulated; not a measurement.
{"formula": "NiPtIrO6", "space_group": "P-31c", "property": "lattice thermal conductivity", "of": {"temperature_K": 600}, "method": {"name": "the phonons' Boltzmann equation with three-phonon, four-phonon and isotope scattering but none by electrons or spins, and wave-like tunnelling between branches, on forces from r²SCAN+U", "program": "The DFT code, phono3py 4.13 and FourPhonon 1.3, with our own scripts for the force constants", "known_error": "In our test on six metals, against the lattice's part in published calculations that have the electrons' scattering, three came within 15% and three were about 2 to 4 times too high, and four carbides and nitrides that we checked for their high values were 4 to 9 times too high."}, "notes": ["The crystal is taken as perfectly ordered, and any mixing of its elements on one kind of site, as in a solid solution, would usually lower the conductivity, and greatly if their masses differ widely.", "The conductivity is a mean over directions, for the perfect lattice as it is at 0 K, whether or not that survives to this temperature.", "The force constants were fitted to the forces in 78 randomly displaced supercells, without the long-range forces of Born charges, which need a gap.", "The forces are those of the ferrimagnetic state that was calculated, at 0 K. Heat that the spins carry is left out, and so is their scattering of phonons. That scattering would lower the lattice's part, above all where the spins are disordered.", "The strongest bonds set the cubic forces' share, which says little of a loosely held atom.", "The carriers' medians are weighted by the heat that each mode carries, and that of the free path needn't be the product of the other two. These medians follow whichever modes still carry the heat, so more scattering can raise them.", "Branches are counted from the lowest at each wavevector.", "The phonons' mesh has 405 wavevectors, and a listed mode's share of the heat is that of all its equivalent wavevectors together. The modes nearest Γ also stand for the longer waves that the mesh misses, so their shares, and those of the lowest frequencies, depend on the mesh.", "Tunnelling between branches is in the conductivity, and is left out of the shares of the heat and of the medians.", "The heat capacity and the diffusivity too are the vibrations' alone.", "The supercells' electrons are smeared by 0.2 eV, which weakens any anomaly that comes from the Fermi surface.", "Wavevectors q are in the reciprocal axes of the conventional cell.", "The values leave out spin–orbit coupling.", "The remaining notes are on the crystal's structure and ground state.", "The magnetic orders were compared without spin–orbit coupling, which is strong on Ir, and can change which is lowest.", "r²SCAN+U can choose the wrong magnetic order, or give one to a crystal that really has none."], "caution": "Some of these results are doubtful; see the notes after them.", "values": {"conductivity_W_per_m_K": 6.4, "conductivity_by_axis_W_per_m_K": {"a": 7.5, "b": 7.5, "c": 4.0}, "isotopically_pure_conductivity_W_per_m_K": 6.4, "conductivity_in_100_nm_grains_W_per_m_K": 5.0, "conductivity_by_axis_within_one_100_nm_grain_W_per_m_K": {"a": 5.9, "b": 5.9, "c": 3.2}, "frequency_below_which_heat_is_carried_in_100_nm_grains_cm-1": {"50%": 89, "90%": 191}, "percent_of_heat_by_the_lowest_three_branches_in_100_nm_grains": 51, "lattice_thermal_diffusivity_mm2_per_s": 1.8, "isochoric_heat_capacity_MJ_per_m3_K": 3.53, "heat_carriers": {"median_free_path_nm": 18, "median_speed_km_per_s": 2.5, "median_lifetime_ps": 7.4, "percent_of_heat_capacity_that_carries_half_the_heat": 1.9}, "frequency_below_which_heat_is_carried_cm-1": {"50%": 80, "90%": 165}, "percent_of_heat_by_frequency_cm-1": {"0 to 50": 24, "50 to 100": 44, "100 to 150": 20, "150 to 200": 5, "200 to 250": 1, "250 to 300": 1, "over 300": 5}, "percent_of_heat_by_branch": {"1": 18, "2": 23, "3": 16, "4": 8, "5": 9, "6": 6, "7 to 54": 19}, "modes_that_carry_the_most_heat": [{"branch": 1, "at": "q = (1/9, 0, 1/5)", "equivalent_wavevectors": 12, "frequency_cm-1": 28, "speed_km_per_s": 2.6, "lifetime_ps": 50, "percent_of_heat": 5.8}, {"branch": 2, "at": "q = (1/9, 0, 0)", "equivalent_wavevectors": 6, "frequency_cm-1": 28, "speed_km_per_s": 3.3, "lifetime_ps": 38, "percent_of_heat": 4.1}, {"branch": 3, "at": "q = (1/9, 0, 0)", "equivalent_wavevectors": 6, "frequency_cm-1": 47, "speed_km_per_s": 5.5, "lifetime_ps": 12, "percent_of_heat": 3.5}, {"branch": 3, "at": "q = (1/9, 0, 1/5)", "equivalent_wavevectors": 12, "frequency_cm-1": 59, "speed_km_per_s": 5.0, "lifetime_ps": 7.0, "percent_of_heat": 2.9}, {"branch": 2, "at": "q = (1/9, 0, 1/5)", "equivalent_wavevectors": 12, "frequency_cm-1": 32, "speed_km_per_s": 3.3, "lifetime_ps": 12, "percent_of_heat": 2.2}, {"branch": 3, "at": "q = (0, 0, 1/5)", "equivalent_wavevectors": 2, "frequency_cm-1": 32, "speed_km_per_s": 4.1, "lifetime_ps": 38, "percent_of_heat": 2.1}, {"branch": 2, "at": "q = (1/9, 1/9, 0)", "equivalent_wavevectors": 6, "frequency_cm-1": 44, "speed_km_per_s": 3.1, "lifetime_ps": 21, "percent_of_heat": 1.5}, {"branch": 2, "at": "q = (2/9, 0, 1/5)", "equivalent_wavevectors": 12, "frequency_cm-1": 56, "speed_km_per_s": 3.1, "lifetime_ps": 11, "percent_of_heat": 1.4}], "heat_capacity_weighted_anharmonic_linewidth_percent_of_frequency": 2.0, "cubic_forces_at_classical_thermal_displacements_percent_of_harmonic": 19, "four_phonon_percent_of_heat_carrying_phonons_scattering": 10, "tunnelling_percent_of_conductivity": 6}, "structure": {"cell": {"a": 5.092, "c": 8.625}, "sites": [["Ni", "2b", 0, 0, 0], ["Pt", "2c", "1/3", "2/3", 0.25], ["Ir", "2d", "2/3", "1/3", 0.25], ["O", "12i", 0.008, 0.3525, 0.6277]], "relaxed_in": "r²SCAN+U (U = 2.4 eV on Ni)", "starting_structure": "a calculated one from the Alexandria database"}, "ground_state": {"method": "r²SCAN+U", "program": "dft", "energy_above_hull_meV_per_atom": 91, "magnetic_order": "ferrimagnetic", "kind_of_order_is_decided_in_this_method": false}, "notes_on_the_results": {"notes": ["In r²SCAN+U the crystal has no gap, or one of under 0.1 eV. Heat that electrons carry, which is most of a good metal's, is left out, and so is their scattering of phonons. In our test, InAs, InSb and black phosphorus, whose calculated gaps are under 0.1 eV, came within 13% of their measured conductivities. Cu, TiC and θ-TaN came within 15% of the lattice's part in published calculations that have that scattering, but W was 4 times as high. Al was about 2 to 3.5 times as high as published even without it. TiN, HfN, TaC and NbC, which were checked for their high values, were 4 to 9 times as high as published lattice parts.", "The conductivity would be 12% higher without four-phonon scattering, and unchanged in the relaxation-time approximation.", "Our own correction for the longest sound waves, which phono3py's mesh samples poorly, gives 9% of the conductivity.", "The grains' walls are taken to scatter every phonon. The conductivity in grains includes 0.41 W/(m K) of tunnelling, which was calculated again with the walls' scattering added to the modes' widths. The values by axis within one grain include tunnelling.", "Tunnelling isn't calculated again for the mean values without four-phonon scattering and with one isotope of each element, but is held at 0.41 W/(m K).", "By the fitted force constants, the lowest optical mode at Γ is 76 cm⁻¹, moving the atoms mostly perpendicular to c, with 43% of its kinetic energy on Pt, 42% on Ir and 15% on O; and the lowest mode of the waves that double the cell, at A, is 52 cm⁻¹, moving the atoms mostly perpendicular to c, with 39% of its kinetic energy on Pt, 38% on Ir and 17% on O. A mode can be low because its atoms are heavy, so these shares needn't show which atom is held most loosely.", "A separate calculation of its harmonic spectrum, by frozen waves, found no imaginary mode at its own wavevectors.", "The remaining notes are on the crystal's structure and ground state.", "The magnetic order is undecided, since the lowest states are too close to rank with confidence.", "The gap depends on the order: in r²SCAN+U and on the same k-points, another state, with opposed spins and no net moment, has a gap of 0.28 eV.", "The Ni and Ir ions lie on a symmetry axis and, by a rough count from the net moment, may have their d level partly filled, and no run started from a Jahn–Teller distortion that alternates from ion to ion. So r²SCAN+U could have missed a gap that needs such a distortion, or an order of the orbitals or charges.", "The crystal comes out as a metal with its U, which suits insulators: a U favours moments, and an order of charges or orbitals that would open a gap can be missed.", "Spin–orbit coupling takes the ground state's density of states at the Fermi level from 0.13 to 0.25 per eV per atom."]}, "run_times": {"this_property": ["Drawing of randomly displaced supercells: 2 s on 4 vCPUs (Intel Xeon).", "r²SCAN+U single point, 82 runs (spin-polarised): from 34 s (54 atoms, 3×3×3 k-mesh) to 5.2 min (90 atoms, 30 k-points) on 16 vCPUs, summing to 2.8 h.", "phono3py and FourPhonon, phonon Boltzmann transport with three-phonon scattering and randomly sampled four-phonon processes, after a fit of force constants to given forces (18 atoms, 405 three-phonon q-points): 3.7 min on 16 vCPUs (AMD EPYC).", "Together these used 46 vCPU-hours."]}}